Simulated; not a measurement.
{"property": "core-level binding energies and their shifts (XPS)", "surface": "amorphous Al₂O₃ with 7.2 F per nm²", "species": "MoF6 (molybdenum hexafluoride), adsorbed whole. Its Mo is bonded to 1 O of the surface; 2 of its F are each bonded to 1 Al of the surface. Within the slab 1 Al–O and 1 Al–F bonds opened and 2 Al–F bonds formed.", "structure_from": "r²SCAN+rVV10 in our DFT code relaxed it, after a search with a learned potential. It's the lowest structure found in which the adsorbate stays whole, but the search also met a lower product of a reaction. In that functional it lies at -2.21 eV from the clean slab and the free adsorbate.", "series": ["Core levels after adsorption of the compounds MF6 on amorphous Al₂O₃ with 7.2 F per nm², changing the central atom M"], "slab": "The slab was cut from a glass that the learned potential PET-MAD-S 1.6 quenched from the melt, and that r²SCAN+rVV10 relaxed to zero stress. Its lower part is held, and carries three split water molecules. That potential placed the water, and annealed the slab, and r²SCAN+rVV10 then chose among several forms. The top's F atoms took the places of the hydroxyls from four split water molecules. Here its cell has 36 Al, 53 O, 14 F, 6 H and Mo in all, on 1.11 nm², which makes 0.90 of the added species per nm². This is one patch of 1.1 nm² of one glass, whose sites differ from each other and from other patches'. The clean face is metastable, as a rearranged form of a slab of 103 atoms lies about 1.2 eV lower in r²SCAN+rVV10.", "definition": "A binding energy is the energy that takes one electron out of that atom's core shell, with the other electrons relaxed and the nuclei held, as in the main line of an X-ray photoelectron spectrum (XPS). It counts from the clean face's vacuum level, with the substrate's own lines held where they are on the clean face, as spectra are aligned in practice. A measured spectrum counts from the sample's Fermi level, and so lies several eV lower, so it's the distances between the lines here, the substrate's included, that compare with one. A shift is this line less the other, so that a positive one is a higher binding energy. Its initial-state part is the change in the depth of the shell's Kohn–Sham level without a hole, and its final-state part is the rest, which is negative where the hole is better screened. Satellites, multiplets and vibrations are left out.", "method": "Plane-wave PAW DFT in VASP 6.6.1, in r²SCAN, HSE06 and PBEsol, all on that one structure, with a cutoff of 450 eV, real-space projectors, Gaussian smearing of 0.05 eV, the Γ point, and the Coulomb kernel cut off across the vacuum. The PAW files are Al_GW, O, F, H and Mo_sv. Each energy is the difference of two self-consistent total energies, with and without the hole (ΔSCF). The hole is spherical and has no spin, and the rest of the core is frozen. The runs have no spin. The electron leaves the slab. Our own classical correction turns the thin slab, with a hole in every cell, into a thick solid with one hole. It treats the hole as a charge in a layered dielectric (after Komsa and Pasquarello, Phys. Rev. Lett. 110, 095505, 2013), whose permittivity is the slab's own answer to a field in r²SCAN. With a hole the bands' fillings are held, with few or no empty bands, so VASP's warnings of too few bands and of their order are expected. The energy is minimised until a step gains under 3 meV, or for at most 16 steps (twice, if those still gain over 30), in PBEsol from the ground state's orbitals, and then in each other functional from the last one's. That aims at the state which grows out of the ground state, though where the hole pulls an empty level down, electrons can drift into it. Charges are Bader's, from critic2, and count the hole's own. They're only a rough guide to a shift, since a hole makes its atom's basin swell, and the border between two atoms of one element moves easily. So a species' gain of Bader electrons overstates what the hole draws from the slab, most of all where its atom is bonded to the surface. A bond here is a distance within about 0.4 Å of the sum of two covalent radii.", "scale": "", "known_errors": "Our lab check was on OH, water and small molecules on oxides, half of them on TiO₂. r²SCAN missed 14 measured shifts between two lines of one element in one sample by 0.30 eV on average, or 11% of their mean size (HSE06 by 0.31 eV and PBEsol by 0.29 eV), and by 1.1 at most, and had the right sign in 14 of the 14 of 0.2 eV or more. It missed 4 distances between lines of unlike elements by 0.34 eV on average, or 0.16% (HSE06 by 0.26 eV and PBEsol by 0.53 eV), and by 0.5 at most. That met our own marks. It had no case like this one, with such a species on this sort of substrate, so these values' errors may be larger. A transition metal's own line in a compound is less sure: r²SCAN missed 6 measured shifts of Ti, Cr, Fe and Co between gases by 0.45 eV on average, or 18% (HSE06 by 0.30 eV). The scale of Mo and Al is set in a metallic crystal, and carries over to other materials less well. On such scales r²SCAN's binding energies of gases were off from measurements by -0.1 to +0.1 eV for Sn, -1.2 to -0.3 eV for Ti, -1.1 to -0.3 eV for Cr, +0.3 to +0.4 eV for Fe and +0.2 to +0.9 eV for Co (at most 0.3%), and no other element was tested. A distance between such a line and another element's has that error too, and shifts between like compounds should be surer. On the molecules by which we chose the PAW files, r²SCAN's shifts differed on average from those of all-electron PySCF, whose whole core relaxes, by 0.17 eV for Mo (3%; 4 molecules; 0.04 eV in the final-state part alone), 0.03 eV for F (3%; 8 molecules; 0.01 eV in the final-state part alone), 0.15 eV for Al (6%; 6 molecules; 0.09 eV in the final-state part alone) and 0.03 eV for O (2%; 8 molecules; 0.05 eV in the final-state part alone). In tests on a few insulators and semiconductors, a line moved by 0.03 eV on average and 0.16 at most with the holes twice as far apart, at the same coverage (21 holes, in PBEsol); by 0.03 eV on average and 0.10 at most with a thicker slab (9 holes, in PBEsol); by 0.01 eV on average and 0.08 at most with a finer k-mesh (15 holes, in PBEsol); by 0.03 eV on average and 0.13 at most with a cutoff of 600 eV and exact projectors (9 holes, in r²SCAN). Between our thin slabs of one compound, the distance of the substrate's own lines from each other varies by up to about 0.4 eV (0.7 in SrTiO₃). No shift of a surface species from a free molecule was checked against measurements, and such a one also has the error of the face's vacuum level. The lines are for this coverage, and include the field of the species in the other cells. In three PBEsol tests outside metals, a quarter of the coverage moved a line by 0.14 to 0.37 eV, or 14 to 27% of the species' change to the vacuum level. A line also depends on its structure: bonds 0.02 Å shorter moved one molecule's Hf 4f by 0.22 eV.", "not_calculated": "The lines of 3 further sorts of atom in or beside the species.", "substrate": {"about": "Its own lines are of a hole on one atom near the clean slab's middle, which is only 5 Å under its outermost atoms, moved by their initial-state shifts to the mean of that element's atoms there.", "binding_energy_eV": {"Al 2p3/2": {"r²SCAN": 81.18, "HSE06": 81.2, "PBEsol": 80.92}, "O 1s": {"r²SCAN": 537.72, "HSE06": 537.72, "PBEsol": 537.74}}, "standard_deviation_of_those_atoms'_levels_in_r²SCAN_eV": {"Al": 0.41, "O": 0.36}, "electronic_permittivity_in_the_slab's_middle_in_r²SCAN": 2.8, "change_of_the_vacuum_level_from_the_clean_face's_in_r²SCAN_eV": 0.22}, "lines": [{"line": "Mo 3d5/2", "atom": "Mo1", "which_is": "Mo in MoF6, bonded to 6 F, and to O of the surface", "atoms_like_it_with_itself": 1, "bond_lengths_ang": {"F": [1.81, 1.83, 1.84, 1.84, 2.15, 2.16], "surface O": [1.87]}, "height_over_the_clean_face's_outermost_heavy_atom_ang": 0.4, "rerun": "So r²SCAN and HSE06 were run again from r²SCAN's own ground state, which stops sooner, with less of that transfer, and those are the values here. Where a transfer is real, the first value may be the better one. PBEsol's correction for the images takes the new dipole too. At first r²SCAN gave 241.42 eV.", "doubt": "Its energy was slow to settle, probably as electrons drifted into a level that the hole pulls down. So every functional's value may include some or all of that transfer, and a measured line may be split, or lie higher. The functionals differ by over 1 eV, which is far more than usual.", "binding_energy_eV": {"r²SCAN": 241.69, "HSE06": 242.8, "PBEsol": 240.95}, "shifts": [{"from": "free MoF6's Mo bonded to 6 F", "eV": {"r²SCAN": -1.98, "HSE06": -2.02, "PBEsol": -1.97}, "initial-state_part_in_r²SCAN_eV": -0.11, "final-state_part_in_r²SCAN_eV": -1.87}], "in_r²SCAN": {"bader_charge_without_and_with_the_hole_e": [3.11, 2.8], "species'_gain_of_bader_electrons_with_the_hole": 0.6, "correction_for_the_hole's_images_already_included_eV": 2.83}}, {"line": "F 1s", "atom": "F2", "which_is": "F in MoF6, bonded to Mo, and to Al of the surface", "atoms_like_it_with_itself": 2, "bond_lengths_ang": {"Mo": [2.16], "surface Al": [1.73]}, "height_over_the_clean_face's_outermost_heavy_atom_ang": -0.1, "binding_energy_eV": {"r²SCAN": 692.53, "HSE06": 692.53, "PBEsol": 692.4}, "shifts": [{"from": "free MoF6's F bonded to Mo", "eV": {"r²SCAN": -0.61, "HSE06": -0.68, "PBEsol": -0.69}, "initial-state_part_in_r²SCAN_eV": -0.65, "final-state_part_in_r²SCAN_eV": 0.04}], "in_r²SCAN": {"bader_charge_without_and_with_the_hole_e": [-0.8, -0.03], "species'_gain_of_bader_electrons_with_the_hole": 0.17, "range_of_the_like_atoms'_initial-state_shifts_from_this_one_eV": [0.0, 0.08], "correction_for_the_hole's_images_already_included_eV": 2.91}}, {"line": "F 1s", "atom": "F3", "which_is": "F in MoF6, bonded to Mo", "atoms_like_it_with_itself": 4, "bond_lengths_ang": {"Mo": [1.84]}, "height_over_the_clean_face's_outermost_heavy_atom_ang": 0.0, "binding_energy_eV": {"r²SCAN": 691.68, "HSE06": 691.74, "PBEsol": 691.6}, "shifts": [{"from": "free MoF6's F bonded to Mo", "eV": {"r²SCAN": -1.46, "HSE06": -1.47, "PBEsol": -1.5}, "initial-state_part_in_r²SCAN_eV": -0.33, "final-state_part_in_r²SCAN_eV": -1.13}], "in_r²SCAN": {"bader_charge_without_and_with_the_hole_e": [-0.54, 0.05], "species'_gain_of_bader_electrons_with_the_hole": 0.22, "range_of_the_like_atoms'_initial-state_shifts_from_this_one_eV": [-0.22, 0.55], "correction_for_the_hole's_images_already_included_eV": 2.94}}, {"line": "Al 2p3/2", "atom": "Al4", "which_is": "surface Al bonded to 3 F and O, and to F of the species", "atoms_like_it_with_itself": 1, "bond_lengths_ang": {"F": [1.64, 1.79, 1.99], "O": [1.82], "species F": [1.73]}, "height_over_the_clean_face's_outermost_heavy_atom_ang": -0.6, "binding_energy_eV": {"r²SCAN": 81.51, "HSE06": 81.54, "PBEsol": 81.2}, "shifts": [{"from": "the substrate's own line", "eV": {"r²SCAN": 0.33, "HSE06": 0.34, "PBEsol": 0.28}, "initial-state_part_in_r²SCAN_eV": -0.37, "final-state_part_in_r²SCAN_eV": 0.7}], "in_r²SCAN": {"bader_charge_without_and_with_the_hole_e": [2.52, 3.06], "correction_for_the_hole's_images_already_included_eV": 2.85}}, {"line": "O 1s", "atom": "O5", "which_is": "surface O bonded to 2 Al, and to Mo of the species", "atoms_like_it_with_itself": 1, "bond_lengths_ang": {"Al": [1.95, 2.01], "species Mo": [1.87]}, "height_over_the_clean_face's_outermost_heavy_atom_ang": -1.5, "binding_energy_eV": {"r²SCAN": 538.26, "HSE06": 538.36, "PBEsol": 538.25}, "shifts": [{"from": "the substrate's own line", "eV": {"r²SCAN": 0.54, "HSE06": 0.64, "PBEsol": 0.51}, "initial-state_part_in_r²SCAN_eV": 1.16, "final-state_part_in_r²SCAN_eV": -0.62}], "in_r²SCAN": {"bader_charge_without_and_with_the_hole_e": [-1.23, -0.79], "correction_for_the_hole's_images_already_included_eV": 2.87}}, {"line": "F 1s", "atom": "F6", "which_is": "surface F bonded to Al", "atoms_like_it_with_itself": 1, "bond_lengths_ang": {"Al": [1.64]}, "height_over_the_clean_face's_outermost_heavy_atom_ang": 0.4, "binding_energy_eV": {"r²SCAN": 691.09, "HSE06": 691.04, "PBEsol": 691.06}, "in_r²SCAN": {"bader_charge_without_and_with_the_hole_e": [-0.84, 0.03], "correction_for_the_hole's_images_already_included_eV": 2.99}}, {"line": "Al 2p3/2", "atom": "Al7", "which_is": "surface Al bonded to 4 O and F, and to F of the species", "atoms_like_it_with_itself": 1, "bond_lengths_ang": {"O": [1.83, 1.84, 1.95, 2.06], "F": [1.84], "species F": [1.79]}, "height_over_the_clean_face's_outermost_heavy_atom_ang": -1.8, "binding_energy_eV": {"r²SCAN": 81.84, "HSE06": 81.86, "PBEsol": 81.49}, "shifts": [{"from": "the substrate's own line", "eV": {"r²SCAN": 0.66, "HSE06": 0.66, "PBEsol": 0.57}, "initial-state_part_in_r²SCAN_eV": 0.53, "final-state_part_in_r²SCAN_eV": 0.13}], "in_r²SCAN": {"bader_charge_without_and_with_the_hole_e": [2.52, 3.01], "correction_for_the_hole's_images_already_included_eV": 2.74}}], "agreement_of_the_functionals": {"shifts_whose_sign_they_agree_on": 6, "shifts_whose_sign_they_disagree_on": 0, "their_mean_span": "0.08 eV, or 8% of the shifts' mean size"}, "clean_face's_top_atoms'_binding_energies_in_r²SCAN_eV": ["F bonded to 2 Al, 0.0 Å deep: 692.31", "F bonded to 2 Al, 1.3 Å deep: 693.33", "Al bonded to 2 F and 2 O, 1.0 Å deep: 81.18", "Al bonded to 2 F and 2 O, 2.4 Å deep: 81.94", "O bonded to 3 Al, 2.1 Å deep: 537.58", "O bonded to 3 Al, 2.3 Å deep: 538.76", "F bonded to Al, 0.5 Å deep: 690.53", "F bonded to Al, 1.5 Å deep: 691.86", "Al bonded to 2 F and 3 O, 1.5 Å deep: 81.08", "Al bonded to F and 4 O, 2.0 Å deep: 82.10", "Al bonded to 4 O and 2 F, 2.7 Å deep: 81.97", "Al bonded to 4 O, 2.9 Å deep: 80.53", "Al bonded to 4 O, 2.7 Å deep: 81.53"], "structure": {"about": "In Å, with z along the outward normal. The atoms with lines are numbered, and the rest of the species and the slab's nearest atoms follow.", "cell_ang": [[10.363, 0.0, 0.0], [-0.074, 10.699, 0.0], [0.0, 0.0, 24.0]], "atoms": ["Mo1 0.00 0.00 0.00", "F2 0.67 -1.99 -0.51", "F3 1.79 0.18 -0.41", "Al4 1.14 -3.59 -0.97", "O5 -0.26 0.02 -1.85", "F6 1.81 -4.71 0.02", "Al7 -1.49 1.51 -2.14", "F 0.60 -0.77 1.56", "F -1.47 -1.04 0.33", "F -1.69 1.27 -0.38", "F 0.21 1.56 0.90", "F 2.58 -3.07 -1.90", "O 0.37 -3.70 -2.62", "O -2.88 0.39 -2.53", "F -0.08 2.60 -1.67", "O -2.66 2.82 -2.69", "F -0.71 -4.17 -0.49", "Al 0.50 -0.04 -3.71", "O -0.47 1.59 -3.92", "O 1.83 1.13 -3.02", "Al -3.97 1.66 -3.11", "Al -1.28 -3.93 -2.09", "O -1.00 -1.07 -4.25", "F 1.59 -1.37 -3.42", "Al 1.85 -3.14 -3.65", "Al 0.90 2.67 -3.16", "Al -2.51 -1.11 -3.31", "Al -2.05 4.19 -3.60", "O -2.33 -2.59 -2.40", "O -0.27 4.23 -3.60", "Al 3.55 0.94 -3.21", "F 2.35 3.58 -2.36", "O 2.38 -4.86 -3.94"]}, "run_times": ["the ground state of a slab in VASP, in PBEsol and then r²SCAN and then HSE06, with its answer to a field (110 atoms): 512 s on 16 vCPUs (AMD EPYC).", "a core hole of a slab in VASP, in PBEsol and then r²SCAN and then HSE06, 7 runs (110 atoms): 390 to 1,109 s each on 16 vCPUs (AMD EPYC, Intel Xeon).", "a core hole of a slab in VASP, in r²SCAN and then HSE06 (110 atoms): 828 s on 16 vCPUs (AMD EPYC)."]}